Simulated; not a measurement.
{"formula": "ErAl3", "space_group": "R-3m", "property": "plasma frequency and Fermi velocity", "method": {"name": "r²SCAN", "program": "Our DFT code and BoltzTraP2 26.3.1", "known_error": "In our tests on 28 metals, its plasma frequencies missed the measured ones by 13% in the median and were mostly too high, most of all in the magnets Fe and FeSn, at 1.7 and 2.6 times the measured."}, "notes": ["BoltzTraP2 interpolated the bands from 3266 irreducible k-points. The sums over the Fermi surface are at 300 K, without spin–orbit coupling. The plasma frequency is Drude's, unscreened. All electrons are taken to have one mean free path λ, which isn't calculated. Correlations that make electrons heavier are left out.", "The remaining notes are on the crystal's structure and ground state.", "Er is calculated as trivalent, with its 4f electrons held in the core, so their moment and levels are left out. Its PAW file is pslibrary's, regenerated with an added f projector that was set by agreement with VASP."], "values": {"plasma_frequency_eV": 4.01, "rms_fermi_velocity_1e5_m_per_s": 6.59, "resistivity_times_mean_free_path_1e-16_ohm_m2": 21.5, "lowest_plasma_frequency_eV": 3.94, "highest_plasma_frequency_eV": 4.15, "resistivity_times_mean_free_path_along_best_axis_1e-16_ohm_m2": 20.2, "resistivity_times_mean_free_path_along_worst_axis_1e-16_ohm_m2": 22.3}, "structure": {"cell": {"a": 6.031, "c": 35.619}, "sites": [["Er", "3a", 0, 0, 0], ["Er", "6c", 0, 0, 0.1312], ["Er", "6c", 0, 0, 0.4], ["Al", "9e", 0.5, 0, 0], ["Al", "18h", 0.1501, 0.8499, 0.7329], ["Al", "18h", 0.1641, 0.8359, 0.1998]], "relaxed_in": "r²SCAN", "starting_structure": "a calculated one from the Materials Project"}, "ground_state": {"method": "r²SCAN", "program": "our DFT code", "energy_above_hull_meV_per_atom": 0, "magnetic_order_without_4f_moments": "none"}, "notes_on_the_results": {"notes": ["The plasma frequency is 3.94 eV in the ab plane and 4.15 along c, with a root mean square of 4.01. On their own k-mesh, these sums have 0.27 states per eV and atom at the Fermi level.", "The resistivity times λ is 22.3 × 10⁻¹⁶ Ω m² in the ab plane and 20.2 along c, with a harmonic mean of 21.5."]}, "run_times": {"this_property": ["Our DFT code, r²SCAN single point with band energies, 13 runs (20 atoms, 196 k-points): from 12 s (bands at 32 k-points) to 62 s (bands at 1,248 k-points) on 16 vCPUs (AMD EPYC), summing to 7.6 min.", "BoltzTraP2, band interpolation and Boltzmann transport, 5 runs (20 atoms): from 6 s (6 bands, 32 irreducible k-points) to 17 s (7 bands, 1,248 irreducible k-points) on 4 vCPUs (Intel Xeon), summing to 53 s.", "BoltzTraP2, band interpolation and Boltzmann transport (20 atoms, 7 bands, 3,266 irreducible k-points): 84 s on 32 vCPUs (AMD EPYC).", "Together these used 2.8 vCPU-hours."]}}